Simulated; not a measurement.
{"fragment": "cyclo[CCCH(O)CHCH]", "formula": "C5H3O", "face": "Ir(211)", "about": "Part of a network of reactions for the thermal atomic layer deposition of Ir on itself. The slab was cut from the crystal at rev-vdW-DF2's lattice (a = 3.859 Å), and is 8.5 Å thick, with its lowest 50% of atoms held. It has (111) terraces three atoms wide, between (100) steps. In rev-vdW-DF2's tests of this slab with Cl, CO and an adatom, a finer k-mesh than the energies' moved an energy of adsorption by up to 0.008 eV (0.4%), a wider cell (where the site was the same) by 0.009 eV (0.5%), and more held layers by 0.02 eV (1.2%), where the percentages are of those energies' mean size.", "method": "Plane-wave PAW DFT. rev-vdW-DF2 made the structures and vibrations, from starts that learned potentials proposed, and r²SCAN+rVV10, optB88-vdW and RPBE are single points on those structures. optB88-vdW is close kin to rev-vdW-DF2, so their agreement shows little, and RPBE has no dispersion, so it binds large fragments too weakly. A star marks what is adsorbed. Each fragment is alone in its cell on a clean face, where a film that grows is crowded and rough. Energies are electronic, with no zero-point energy unless they say so. The slab is Ir72, with its lowest 36 atoms held, in a cell of 1.09 nm² by 25 Å, with a dipole correction. Its k-mesh is 2×2 shifted for structures and 3×3 shifted for energies, which are extrapolated from a Gaussian smearing of 0.2 eV. Each energy had a search for lower electronic states. rev-vdW-DF2's also tested for a magnet, and the other methods have spin only where it found one. Free molecules and solids were relaxed in rev-vdW-DF2 too, in cells and meshes of their own, and each method has one cutoff for them and the slab. Atoms count as bonded within 1.22 times the sum of their covalent radii plus 0.1 Å, and hollows of different stacking aren't told apart. Wavenumbers are with the slab held still, so by the reduced mass the stretch of a bond to one of its atoms is too low, by up to about half where that atom is much the lighter.", "search": "The learned potential PET-MAD relaxed 112 starts, which were made by docking it at random sites. It then tried 96 changes to the lowest. Another learned potential relaxed 144 more starts. DFT relaxed 5 of the proposed structures.", "known_errors": ["Against 9 binding energies of H, O and small molecules on Ru, Rh and Ir, derived from measurements, the mean absolute error was 0.33 eV (29% of the mean size) in rev-vdW-DF2, 0.49 (43%) in r²SCAN+rVV10, 0.33 (29%) in optB88-vdW and 0.29 (25%) in RPBE. In rev-vdW-DF2, all of them were too strong. RPBE's error is mostly that of NH₃ and two alkanes, which it binds too weakly or not at all. In rev-vdW-DF2, 7 differences between them of over 0.2 eV (0.61 on average) were 25% off, and 100% had the right sign. So rev-vdW-DF2 missed our pass mark (0.2 eV and 25%, with differences under 50% off and 85% right in sign). Trends between faces are barely tested. No measured case had a halogen, a precursor or a large ligand, or was on Mo or a compound.", "A random 75 early fragments were searched again, about three times as hard and from another seed. In rev-vdW-DF2 that found a state over 0.1 eV lower (3% of a mean formation energy) in 6 of them, by at most 0.8 eV. The larger ones among them had had about 50 to 65 starts on PET-MAD, where later ones have 112."], "first_starts_that_became_something_else_on_PET-MAD": {"cyclo[C(O)CCCHCH]* + H*": 14, "[C]1[C][CH]2[O][CH]2[CH]1*": 4, "cyclo[CCCCH(O)CH]* + H*": 4, "CHCHCCCHO*": 3, "others": 3}, "formation_energy_eV": {"reaction": "H2O(g) + 5 CH4(g) → cyclo[CCCH(O)CHCH]* + 9.5 H2(g)", "rev-vdW-DF2": 5.48, "r²SCAN+rVV10": 5.99, "optB88-vdW": 5.64, "RPBE": 7.72, "range": "2.24 eV, 36% of their mean size (0.51 eV without RPBE)", "signs": "agree"}, "in_rev-vdW-DF2": {"bonded": "O to 1 Ir; C to 2 Ir (×2); C to 1 Ir (×2)", "bonds_to_the_slab_Å": {"O1–Ir(s)": [1.97], "C4–Ir(s)": [2.01, 2.22], "C5–Ir(s)": [2.06, 2.15], "C6–Ir(s)": [2.42], "C8–Ir(s)": [2.13]}, "own_bonds_Å": {"O1–C2": 1.4, "C2–H3": 1.11, "C2–C4": 1.55, "C4–C5": 1.45, "C5–C6": 1.49, "C6–H7": 1.1, "C2–C8": 1.54, "C6–C8": 1.44, "C8–H9": 1.09}, "bader_charge_e": -0.81, "bader_charges_e": {"O1": -0.94, "C2": 0.57, "H3": 0.05, "C4": -0.22, "C5": -0.21, "C6": -0.1, "H7": 0.08, "C8": -0.1, "H9": 0.06}, "work_function_eV": {"clean": 5.53, "with_it": 5.01}, "d_band_centre_of_the_bonded_atoms_when_clean_eV": -2.12, "largest_move_of_a_slab_atom_Å": 0.16, "wavenumbers_cm-1": "154 202 244 334 351 411 462 470 545 586 714 730 768 892 906 973 988 1022 1031 1142 1171 1234 1257 1277 2845 3011 3047", "poses_and_their_eV_above_it_on_the_structures_mesh": [["O to 1 Ir; C to 2 Ir (×2); C to 1 Ir (×2)", 0.0], ["O to 1 Ir; C to 2 Ir (×2); C to 1 Ir (×2)", 0.17], ["O to 1 Ir; C to 2 Ir (×2)", 0.46]], "structure_Å": "O1 0.00 0.00 1.45; C2 -0.52 1.28 1.68; H3 -0.03 1.66 2.60; C4 -0.33 2.39 0.62; C5 -1.51 3.23 0.59; C6 -2.58 2.54 1.37; H7 -3.43 3.07 1.81; C8 -2.05 1.30 1.87; H9 -2.46 0.82 2.77; Ir(s) -0.74 -1.16 0.05; Ir(s) -1.40 2.27 -1.33; Ir(s) 1.09 3.12 -0.61; Ir(s) -1.15 4.88 -0.58; Ir(s) -2.93 0.51 0.10"}, "run_times": ["a search for a fragment's poses with the learned potential PET-MAD (81 atoms): 496 s on 16 vCPUs (AMD EPYC).", "relaxations with a learned potential, and not DFT (81 atoms): 20 s on one shared H100.", "rev-vdW-DF2 relaxation of a slab, 6 runs (72 to 81 atoms): 37 to 358 s each on 16 vCPUs (AMD EPYC, Intel Xeon).", "rev-vdW-DF2 single point on a slab, with a search for lower electronic states, 3 runs (72 to 81 atoms): 23 to 602 s each on 16 vCPUs (AMD EPYC).", "r²SCAN+rVV10 single point on a slab, with a search for lower electronic states, 2 runs (72 to 81 atoms): 120 to 284 s each on 16 vCPUs (AMD EPYC, Intel Xeon).", "optB88-vdW single point on a slab, with a search for lower electronic states, 2 runs (72 to 81 atoms): 48 to 114 s each on 16 vCPUs (AMD EPYC, Intel Xeon).", "RPBE single point on a slab, with a search for lower electronic states, 2 runs (72 to 81 atoms): 37 to 176 s each on 16 vCPUs (AMD EPYC, Intel Xeon).", "rev-vdW-DF2 force constants of an adsorbate by finite differences in the DFT code, 2 runs (81 atoms): 500 to 586 s each on 16 vCPUs (AMD EPYC)."]}